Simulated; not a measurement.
{"formula": "Sc2(CN2)3", "space_group": "R-3c", "property": "electric field gradients and quadrupole couplings", "method": {"name": "r²SCAN", "program": "dft", "known_error": "In our tests on 74 crystals, 83 quadrupole couplings of various elements lay typically 10% from the measured ones, and within 25% four times in five, though small ones can be far off."}, "notes": ["The gradients are for atoms at rest. Vzz is the tensor's principal value of largest size. A coupling is the size of eQVzz/h, for the isotope's tabulated quadrupole moment Q (Stone, IAEA, INDC(NDS)-0833, 2021).", "The remaining notes are on the crystal's structure and ground state.", "The gap in r²SCAN is typically 20 to 30% too narrow, by our tests."], "structure": {"cell": {"a": 5.959, "c": 28.959}, "sites": [["Sc", "12c", 0, 0, 0.1649], ["C", "18e", 0.3026, 0, 0.25], ["N", "36f", 0.0011, 0.4022, 0.957]], "relaxed_in": "r²SCAN", "starting_structure": "a calculated one from the Materials Project"}, "values": {"sites": {"Sc": {"Vzz_1e21_V_per_m2": -0.52, "asymmetry": 0.0, "Vzz_axis": "along c", "isotope": "45Sc", "quadrupole_coupling_size_MHz": 2.79, "highest_NQR_line_MHz": 0.597}, "C": {"Vzz_1e21_V_per_m2": -4.19, "asymmetry": 0.18}, "N": {"Vzz_1e21_V_per_m2": 1.5, "asymmetry": 0.65, "isotope": "14N", "quadrupole_coupling_size_MHz": 0.743, "highest_NQR_line_MHz": 0.678}}}, "ground_state": {"method": "r²SCAN", "program": "dft", "energy_above_hull_meV_per_atom": 0, "magnetic_order": "none"}, "run_times": {"this_property": ["r²SCAN single point with electric field gradients (22 atoms, 196 k-points): 19 s on 4 vCPUs (Intel Xeon)."]}}